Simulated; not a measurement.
{"about": "The threshold displacement energy is the least kinetic energy that one atom of a crystal has to be given for a defect to be left behind. It decides which ions and electrons damage the crystal in plasma etching, ion implantation and electron microscopy, and it depends strongly on the direction of the kick.", "case": "In, bonded to 4 As, in InGaAs2 (CuAu-ordered zinc blende structure), kicked in one direction (random direction 5, along [−0.48 −0.73 1], 14° from pointing at a bonded neighbour)", "series": ["Displacing In, bonded to 4 As, in InGaAs2 (CuAu-ordered zinc blende structure), as the kick's direction (indexed in pseudo-cubic axes) changes", "Displacing an atom A, bonded to 4 Z, in crystals AXZ2 of the CuAu-ordered zinc blende structure, with the kick's direction fixed (random direction 5, along [−0.48 −0.73 1], 14° from pointing at a bonded neighbour), as the crystal changes"], "method": "Born–Oppenheimer molecular dynamics in r²SCAN, in VASP (plane waves to 300 eV, the PAW files In_d_GW, Ga, As, one mean-value k-point, no spin, and Gaussian smearing of 0.1 eV), in a cell of 144 atoms at the lattice constants of r²SCAN. One atom of the relaxed crystal is given the kick, and our own velocity Verlet integrator moves the atoms on VASP's forces. Friction on the half of the atoms that lie farthest from the kick stands in for the rest of the crystal. A trajectory ends once every atom is back on a site of its own element, though not necessarily its first one, or once the damage has stopped changing. What is left is then relaxed, and counts as damage if an atom is still out of place and the cell lies over 0.5 eV above the perfect one. The kick is raised in strides of 20%, or more while no atom gets far, and the first stride that leaves damage is halved. Where an atom first went over 1.8 bonds and came back, at under two thirds of the threshold, the kicks 9.5% on either side are tried too. In this direction the damage was watched three times as long as in others, since that of one kick had healed, or seemed to change, after the usual time. This ordered crystal stands in for the alloy in chips, which is random.", "limits": "The nuclei are classical and start at rest, with no thermal or zero-point motion, which would blur the threshold. The electrons stay in their lowest state without spin, so excited states and doping play no part. The cell as a whole is neutral, though a vacancy and an interstitial in it can take opposite charges. Damage counts as lasting if it's still there at the end, however small the barrier to its healing, so much of it may not survive at room temperature. A stronger kick doesn't always leave more damage, and a narrow window of damage can be missed between the kicks that were tried, or below them.", "tests_of_the_method": "The cell's size, the friction and the rules for ending a trajectory were tested without DFT, on 180 thresholds in eight classical models of Si, diamond, SiC, GaN, CdTe, quartz and MgO, against longer runs in cells of about 4,000 atoms with no friction, and with the damage relaxed in both. Of the thresholds for any damage, 60% were the same and 86% within 20%, but 8% differed by over a factor of 1.5, and those for a vacancy and an interstitial did about as well. In the same models a search in steps of 9.5% found a lower window of damage in a tenth of the cases, a median 30% lower. The PAW files' errors at short range are from two free atoms' energy in r²SCAN, in VASP at 400 eV, less that with all electrons, in PySCF. Of 24 relaxed vacancy–interstitial pairs that were drawn at random (in Al2O3, AlN, GaAs, Ge, MgO, Si3N4, SiC, SiGe, SiO2), and run for 0.5 ps at about 250 K, 24 lasted. ", "lab_check": "In tetrahedral semiconductors this method passed its check against measurements. It sets r²SCAN's least threshold for a vacancy and an interstitial, over 10 to 16 directions, against one study's least threshold for each atom, as measured by irradiation with electrons: Si in Si, 10.4 against 12.9 eV (−19%, Loferski and Rappaport, Phys. Rev. 111, 432 (1958)); Ge in Ge, 9.52 against 14.5 eV (−34%, Loferski and Rappaport, Phys. Rev. 111, 432 (1958)); C in diamond, 31.1 against 35 eV (−11%, Phys. Rev. B 14, 3690 (1976)); C in SiC (3C), 18 against 21 eV (−14%, Limoge, C. R. Physique 9, 370 (2008)); As in GaAs, 10.4 against 10 eV (+4%, Barry et al., IEEE Trans. Nucl. Sci. 37, 1726 (1990)); P in InP, 10.4 against 8 eV (+30%, Massarani and Bourgoin, Phys. Rev. B 34, 2470 (1986)); Ga in GaN, 23.7 against 19 eV (+25%, IEEE Trans. Nucl. Sci. (2002)). The median error is 19%, against a pass mark of 25%. Of the 13 pairs whose measured values differ by a factor of 1.5 or more, 11 are in the right order, against a mark of 80%, and the error in their log ratios is 32% of those ratios' size, against a mark of 50%. Our rule for an empty site was changed after InP's first results had been seen. That is 7 of the 14 atoms that were planned, and the rest were left out for their cost and their little use in chips. Indium in InP wasn't among them, as its two measurements disagree (3 to 4 eV, and 6.7), but our 10.4 eV is at least 55% over both, and with 6.7 the pairs' order would just miss its mark. Our damage may be among any element and has to last only a picosecond or less, whereas a measurement is put down to one element, and sees only defects that last far longer.", "crystal_in_r²SCAN": {"name": "InGaAs2 (CuAu-ordered zinc blende structure)", "axes_in_which_directions_are_indexed_Å": {"a": [4.153, 4.153, 0.0], "b": [-4.153, 4.153, 0.0], "c": [0.0, 0.0, 5.921]}, "volume_per_atom_Å³": 25.53, "masses_Da": {"In": 114.82, "Ga": 69.72, "As": 74.92}, "shortest_distance_between_the_supercell's_images_Å": 17.2, "the_struck_atom's_bonds_Å": {"As": [2.62, 2.62, 2.62, 2.62]}, "the_struck_atom's_Bader_charge": 0.78, "mean_Bader_charges": {"In": 0.78, "Ga": 0.68, "As": -0.73}}, "direction": {"name": "random direction 5, along [−0.48 −0.73 1], 14° from pointing at a bonded neighbour", "unit_vector": [0.131, -0.643, 0.754], "atoms_near_its_line": [{"element": "As", "ahead_Å": 2.54, "aside_Å": 0.64}, {"element": "Ga", "ahead_Å": 3.3, "aside_Å": 2.55}, {"element": "Ga", "ahead_Å": 3.84, "aside_Å": 1.62}]}, "threshold_displacement_energy_in_r²SCAN": {"for_any_lasting_damage": {"eV": 11.4, "between_eV": [10.9, 11.9]}, "for_a_vacancy_and_an_interstitial": {"eV": 11.4, "between_eV": [10.9, 11.9]}, "about": "Each is the middle of the two kicks that it lies between. The second needs an empty site: one that is left over when as many sites as possible are each given an atom of their own, within 0.8 of their shortest bond, or 0.65 for an atom of another element that has a nearer site. The second is usually sought up to three times the first, or 153 eV. The first also counts switched bonds and swapped atoms, if they cost over 0.5 eV. Either counts damage among any of the crystal's elements, and not only the struck one."}, "kicks_tried_in_r²SCAN": [{"kick_eV": 6.91, "outcome": "no damage: the crystal healed", "farthest_move_of_the_struck_atom_Å": 1.47, "most_kinetic_energy_of_another_atom_eV": 4.1, "fs": 295, "steps": 55, "drift_in_energy_as_percent_of_the_kick": 0.2}, {"kick_eV": 8.29, "outcome": "no damage: the crystal healed", "farthest_move_of_the_struck_atom_Å": 1.73, "most_kinetic_energy_of_another_atom_eV": 5.0, "fs": 325, "steps": 59, "drift_in_energy_as_percent_of_the_kick": 0.8}, {"kick_eV": 9.95, "outcome": "no damage: the crystal healed", "farthest_move_of_the_struck_atom_Å": 1.91, "most_kinetic_energy_of_another_atom_eV": 6.1, "fs": 390, "steps": 78, "drift_in_energy_as_percent_of_the_kick": 0.6}, {"kick_eV": 10.9, "outcome": "no damage: the crystal healed", "farthest_move_of_the_struck_atom_Å": 1.99, "most_kinetic_energy_of_another_atom_eV": 6.8, "fs": 1405, "steps": 210, "drift_in_energy_as_percent_of_the_kick": -1.7}, {"kick_eV": 11.9, "outcome": "damage (empty sites: 1 As; atoms between sites or sharing one: 1 As and 1 In)", "farthest_move_of_the_struck_atom_Å": 2.08, "most_kinetic_energy_of_another_atom_eV": 7.5, "stored_energy_eV": 5.49, "fs": 1757, "steps": 254, "drift_in_energy_as_percent_of_the_kick": -2.4}], "course_of_the_weakest_damaging_kick_in_r²SCAN": {"kick_eV": 11.9, "columns": ["fs", "the struck atom's distance from its site, Å", "its kinetic energy, eV", "the cell's potential energy, eV"], "rows": [[7.73, 0.34, 11.19, 0.7], [10.33, 0.45, 10.52, 1.33], [15.82, 0.67, 8.18, 3.32], [22.25, 0.88, 4.69, 5.2], [32.89, 1.1, 1.68, 3.49], [51.26, 1.3, 1.01, 3.42], [75.64, 1.52, 0.69, 6.75], [115.24, 1.86, 0.4, 9.03], [167.3, 2.08, 0.05, 9.15], [249.8, 1.9, 0.33, 9.51], [377.3, 1.36, 0.4, 8.57], [557.3, 0.44, 0.2, 7.61], [834.8, 0.16, 0.02, 7.22], [1254.8, 1.03, 0.01, 6.8]], "highest_potential_energy": {"eV": 9.65, "as_percent_of_the_kick": 81, "fs": 212.3, "the_struck_atom's_distance_from_its_site_Å": 2.0}, "most_kinetic_energy_of_another_atom": {"element": "As", "eV": 7.46, "fs": 40.9}, "closest_approaches_Å": {"As–As": 2.27, "As–Ga": 2.25, "As–In": 1.93, "Ga–Ga": 3.58, "Ga–In": 2.48, "In–In": 3.11}, "error_of_the_PAW_files_for_two_free_atoms_that_close_as_percent_of_the_kick": {"As–In": -0.1}}, "what_it_leaves_in_r²SCAN": {"kick_eV": 11.9, "the_struck_atom_ends": "on its own site, 0.7 Å from its start", "empty_sites": [{"element": "As", "from_the_struck_atom's_site_Å": 2.62}], "atoms_out_of_place": 2, "those_atoms": [{"atom": "another As (number 118)", "moved_Å": 4.21, "nearest_site": "In", "from_that_site_Å": 1.57, "from_the_nearest_empty_site_or_its_periodic_image_Å": 4.21, "shares_that_site_with_number": 120, "neighbours_Å": [["As", 2.42], ["As", 2.42], ["In", 2.51]]}, {"atom": "another In (number 120)", "moved_Å": 1.03, "nearest_site": "In", "from_that_site_Å": 1.03, "from_the_nearest_empty_site_or_its_periodic_image_Å": 5.74, "shares_that_site_with_number": 118, "neighbours_Å": [["As", 2.49], ["As", 2.51], ["As", 2.54]]}], "atoms_that_took_a_like_atom's_site": 0, "stored_energy_eV": 5.49, "stored_as_percent_of_the_kick": 46}, "energies_by_method": {"about": "Single points in VASP, without spin, on the r²SCAN structures from the kick of 11.9 eV, each less the perfect cell's energy in the same method. They show how far the methods agree on the energies behind the threshold, and aren't thresholds themselves.", "potential_energy_of_its_highest_frame": {"r²SCAN": {"eV": 9.65}, "PBEsol": {"eV": 8.27, "percent_over_r²SCAN": -14.4}, "RPBE": {"eV": 8.39, "percent_over_r²SCAN": -13.0}, "HSE06": {"eV": 9.93, "percent_over_r²SCAN": 2.8}, "with_other_settings": {"r²SCAN on four k-points": {"eV": 9.61, "percent_over_r²SCAN": -0.5}}, "the_methods_agree_on_its_sign": true}, "energy_stored_in_the_relaxed_damage": {"r²SCAN": {"eV": 5.49}, "PBEsol": {"eV": 4.67, "percent_over_r²SCAN": -14.9}, "RPBE": {"eV": 4.61, "percent_over_r²SCAN": -16.2}, "HSE06": {"eV": 5.65, "percent_over_r²SCAN": 2.8}, "with_other_settings": {"r²SCAN on four k-points": {"eV": 5.48, "percent_over_r²SCAN": -0.3}}, "the_methods_agree_on_its_sign": true}, "spin": "In r²SCAN, a start from parallel moments on the atoms around the damage finds no lower state with spin."}, "projectiles_from_r²SCAN's_threshold_for_any_damage": {"about": "The least energy with which each could hand a free atom of this element 11.4 eV, in one head-on collision. These aren't a real ion's thresholds: it loses energy on its way in and pushes on several atoms at once, but in a compound can hand on more by way of another element's atom.", "ions_eV": {"H": 330.0, "He": 87.6, "B": 36.2, "F": 23.4, "Ar": 14.9, "As": 11.9, "Xe": 11.5}, "electron_keV": 422.0}, "structures": {"about": "Lengths are in Å, positions are Cartesian, and atoms are counted from 0.", "primitive_cell": {"symbols": ["In", "Ga", "As", "As"], "cell": [[4.1531, 0.0, 0.0], [0.0, 4.1531, 0.0], [0.0, 0.0, 5.9211]], "positions": [[0.0, 0.0, 0.0], [2.0765, 2.0765, 2.9606], [0.0, 2.0765, 1.5979], [2.0765, 0.0, 4.3232]]}, "struck_atom_of_the_primitive_cell": 0, "supercell_in_primitive_vectors": [[3, 0, 2], [0, 3, 2], [-3, 0, 2]], "struck_atom_of_the_supercell": {"number": 0, "starts_at": [-8.306, 0.0, 11.842]}, "supercell_after_the_kick_of_11.9_eV": {"symbols": ["In", "Ga", "As", "As", "In", "Ga", "As", "As", "In", "Ga", "As", "As", "In", "Ga", "As", "As", "In", "Ga", "As", "As", "In", "Ga", "As", "As", "In", "Ga", "As", "As", "In", "Ga", "As", "As", "In", "Ga", "As", "As", "In", "Ga", "As", "As", "In", "Ga", "As", "As", "In", "Ga", "As", "As", "In", "Ga", "As", "As", "In", "Ga", "As", "As", "In", "Ga", "As", "As", "In", "Ga", "As", "As", "In", "Ga", "As", "As", "In", "Ga", "As", "As", "In", "Ga", "As", "As", "In", "Ga", "As", "As", "In", "Ga", "As", "As", "In", "Ga", "As", "As", "In", "Ga", "As", "As", "In", "Ga", "As", "As", "In", "Ga", "As", "As", "In", "Ga", "As", "As", "In", "Ga", "As", "As", "In", "Ga", "As", "As", "In", "Ga", "As", "As", "In", "Ga", "As", "As", "In", "Ga", "As", "As", "In", "Ga", "As", "As", "In", "Ga", "As", "As", "In", "Ga", "As", "As", "In", "Ga", "As", "As", "In", "Ga", "As", "As"], "cell": [[12.4592, 0.0, 11.8422], [0.0, 12.4592, 11.8422], [-12.4592, 0.0, 11.8422]], "positions": [[-8.63, -0.48, 12.29], [-6.27, 1.99, 14.79], [-8.34, 1.94, 13.44], [-6.28, -0.22, 15.92], [-8.32, 4.05, 11.87], [-6.24, 6.2, 14.8], [-8.32, 6.17, 13.44], [-6.25, 4.1, 16.14], [-8.31, 4.16, 17.77], [-6.21, 6.24, 20.71], [-8.29, 6.25, 19.36], [-6.2, 4.13, 22.02], [-8.31, 8.33, 17.76], [-6.23, 10.41, 20.77], [-8.31, 10.4, 19.37], [-6.19, 8.31, 22.08], [-4.19, 0.0, 5.92], [-2.11, 2.06, 8.86], [-4.24, 2.02, 7.58], [-2.09, -0.01, 10.21], [-4.21, -0.03, 11.77], [-2.08, 2.06, 14.82], [-4.15, 2.0, 13.47], [-2.08, -0.03, 16.17], [-4.25, -0.07, 17.64], [-2.1, 2.06, 20.62], [-4.19, 2.02, 19.25], [-2.14, 0.02, 22.01], [-4.09, 4.09, 11.93], [-2.07, 6.23, 14.8], [-4.15, 6.22, 13.46], [-2.07, 4.15, 16.17], [-4.17, 4.15, 17.73], [-2.01, 6.24, 20.63], [-4.13, 6.23, 19.33], [-2.04, 4.14, 21.98], [-4.1, 8.31, 11.88], [-2.12, 10.4, 14.81], [-4.18, 10.39, 13.46], [-2.0, 8.32, 16.16], [-4.12, 8.31, 17.75], [-2.06, 10.38, 20.67], [-4.17, 10.39, 19.36], [-1.99, 8.29, 22.01], [-4.06, 8.29, 23.59], [-2.06, 10.36, 26.66], [-4.04, 10.35, 25.18], [-2.16, 8.28, 28.03], [-0.07, 0.04, -0.1], [2.08, 2.13, 2.99], [-0.02, 2.05, 1.62], [2.03, 0.02, 4.27], [-0.01, 0.02, 5.91], [2.07, 2.08, 8.85], [-0.02, 2.09, 7.51], [2.02, 0.07, 10.32], [-0.08, 0.02, 11.89], [2.08, 2.12, 14.79], [-0.01, 2.1, 13.45], [2.08, 0.04, 16.15], [0.01, -0.01, 17.76], [2.09, 2.06, 20.73], [0.02, 2.07, 19.33], [2.1, -0.01, 22.12], [0.02, 4.2, 5.96], [2.15, 6.32, 8.97], [0.05, 6.28, 7.58], [2.08, 4.16, 10.21], [-0.02, 4.11, 11.76], [2.01, 6.25, 14.55], [-0.1, 6.21, 13.3], [2.07, 4.24, 16.09], [0.03, 4.15, 17.73], [2.0, 6.17, 20.87], [0.1, 6.28, 19.27], [2.02, 4.08, 22.17], [-0.07, 4.11, 23.73], [2.07, 6.25, 26.65], [-0.01, 6.22, 25.3], [2.07, 4.2, 28.02], [0.03, 8.36, 11.79], [2.13, 10.79, 14.27], [-0.14, 10.45, 13.35], [2.1, 8.54, 15.61], [0.21, 8.37, 17.61], [2.0, 10.46, 20.85], [0.05, 10.39, 19.32], [2.08, 8.32, 22.13], [0.0, 8.3, 23.71], [2.08, 10.41, 26.65], [0.0, 10.38, 25.3], [2.06, 8.33, 28.01], [-0.04, 8.3, 29.6], [2.08, 10.38, 32.61], [0.01, 10.38, 31.21], [2.27, 8.41, 34.1], [4.17, -0.01, 5.76], [6.23, 2.06, 8.82], [4.15, 2.03, 7.46], [6.26, 0.06, 10.32], [4.14, 0.03, 11.87], [6.23, 2.08, 14.8], [4.16, 2.14, 13.42], [6.21, 0.0, 16.16], [4.14, 0.03, 17.79], [6.14, 1.97, 20.83], [4.14, 2.14, 19.34], [5.99, -0.1, 22.28], [4.18, 4.19, 11.76], [6.34, 6.13, 14.62], [4.2, 6.3, 13.32], [6.26, 4.16, 16.14], [4.15, 4.27, 17.71], [6.35, 6.13, 20.93], [4.2, 5.97, 19.76], [6.28, 4.04, 22.22], [4.45, 8.68, 12.12], [6.11, 10.2, 14.21], [4.09, 7.44, 16.45], [6.27, 8.29, 15.84], [4.17, 8.33, 18.8], [6.3, 10.44, 20.86], [4.16, 10.69, 19.6], [6.26, 8.3, 22.15], [4.17, 8.28, 23.72], [6.21, 10.38, 26.65], [4.14, 10.39, 25.28], [6.24, 8.29, 28.0], [8.34, 0.03, 11.89], [10.39, 2.09, 14.84], [8.33, 2.11, 13.45], [10.36, 0.01, 16.19], [8.36, 4.1, 11.74], [10.38, 6.2, 14.81], [8.41, 6.18, 13.31], [10.38, 4.16, 16.22], [8.28, 4.1, 17.81], [10.39, 6.25, 20.71], [8.28, 6.2, 19.38], [10.35, 4.14, 22.05], [8.17, 8.28, 17.77], [10.37, 10.38, 20.68], [8.26, 10.38, 19.34], [10.39, 8.32, 22.06]]}}, "run_times": ["r²SCAN relaxation of the crystal's own cell in VASP (4 atoms): 435 s on 16 vCPUs (Intel Xeon).", "r²SCAN relaxation in VASP (144 atoms): 983 s on 32 vCPUs (AMD EPYC).", "a leg of a r²SCAN trajectory in VASP, 21 runs (144 atoms): 528 to 3,791 s each on 32 vCPUs (AMD EPYC, Intel Xeon).", "r²SCAN relaxation after a trajectory, in VASP (144 atoms): 701 s on 32 vCPUs (AMD EPYC).", "single points in VASP (r²SCAN, PBEsol, RPBE), 3 runs (144 atoms): 242 to 611 s each on 32 vCPUs (AMD EPYC).", "single point in VASP (r²SCAN), 4 runs (144 atoms): 380 to 1,169 s each on 32 vCPUs (AMD EPYC).", "single points in VASP (r²SCAN, HSE06), 3 runs (144 atoms): 4,456 to 8,226 s each on 32 vCPUs (AMD EPYC).", "r²SCAN single point in VASP, with Bader's charges by critic2 (144 atoms): 457 s on 32 vCPUs (Intel Xeon)."]}